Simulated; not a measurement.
{"step": "cyclo[C(CCH)CHCHCHCHCH]* + O* → cyclo[C(CCH)CCHCHCHCH]* + OH*", "face": "Mo(110)", "about": "Part of a network of reactions for the thermal atomic layer deposition of Mo on itself. The slab was cut from the crystal at rev-vdW-DF2's lattice (a = 3.149 Å), and is 6.7 Å thick, with its lowest 50% of atoms held. In rev-vdW-DF2's tests of this slab with Cl, CO and an adatom, a finer k-mesh than the energies' moved an energy of adsorption by up to 0.03 eV (1.5%), a wider cell (where the site was the same) by 0.02 eV (0.8%), and more held layers by 0.02 eV (0.9%), where the percentages are of those energies' mean size. ", "method": "Plane-wave PAW DFT in our DFT code. rev-vdW-DF2 made the structures and vibrations, from starts that learned potentials proposed, and r²SCAN+rVV10, optB88-vdW and RPBE are single points on those structures. optB88-vdW is close kin to rev-vdW-DF2, so their agreement shows little, and RPBE has no dispersion, so it binds large fragments too weakly. A star marks what is adsorbed. Each fragment is alone in its cell on a clean face, where a film that grows is crowded and rough. Energies are electronic, with no zero-point energy unless they say so. The slab is Mo64, with its lowest 32 atoms held, in a cell of 1.12 nm² by 22.5 Å, with a dipole correction. Its k-mesh is 2×2 shifted for structures and 3×3 for energies, which are extrapolated from a Gaussian smearing of 0.2 eV. Each energy had a search for lower electronic states. rev-vdW-DF2's also tested for a magnet, and the other methods have spin only where it found one. Wavenumbers are with the slab held still, so by the reduced mass the stretch of a bond to one of its atoms is too low, by up to about half where that atom is much the lighter. Reactants and products are each at their lowest found, and apart, from runs that aren't among those timed here. Atoms count as bonded within 1.22 times the sum of their covalent radii plus 0.1 Å, and hollows of different stacking aren't told apart.", "search": "The learned potential PET-MAD began 18 scans and 40 guesses with the bonds half made, and refined the lowest, which it also tried at 24 other places. Another learned potential climbed from 32 copies of the lowest tops. DFT tried 2 of the lowest paths, and a lower one may exist. Moves between sites and conformers are taken to be faster than the step. One calculator jumped between all these structures, which is the likely cause of any warning on its trajectory's energy.", "known_errors": ["Against 15 barriers of small molecules on Ru, Rh, Ir and NiAl, derived from measurements (three are those of functionals that match molecular beams, one of them RPBE), the mean absolute error was 0.41 eV (46% of the mean size) in rev-vdW-DF2, 0.50 (55%) in r²SCAN+rVV10, 0.35 (39%) in optB88-vdW and 0.16 (18%) in RPBE. On average rev-vdW-DF2 put the 7 from the gas 0.56 eV (77%) too low, the 5 splittings on the surface 0.29 eV (31%) too low and the 3 recombinations 0.28 eV (22%) too high. In rev-vdW-DF2, 29 differences between them of over 0.2 eV (0.87 on average) were 58% off, and 86% had the right sign. So rev-vdW-DF2 missed our pass mark (0.2 eV and 25%, with differences under 50% off and 85% right in sign). RPBE met it. Trends between faces are barely tested. No measured case had a halogen, a precursor or a large ligand, or was on Mo or a silicide.", "A random 162 steps were searched again on PET-MAD alone, about three times as hard and from another seed. In rev-vdW-DF2 its top was over 0.1 eV lower (about 14% of a typical barrier) in 24, and that much higher in 11. Only 10 of the lower ones were converged saddles that lead to the products, and those were at most 0.5 eV lower.", "As a test of the program alone, VASP made r²SCAN+rVV10 single points on the same structures for 1099 steps of smaller fragments without spin. Its barriers differed from our DFT code's by a mean 0.004 eV (0.6% of their mean size), and by at most 0.03."], "outcome": "The top is a saddle that was converged on DFT's forces, with a negative curvature along its mode. DFT relaxations from its two sides gave the structures before and after it. Those could stop at 0.05 eV/Å, so either may be a shelf and no true minimum.", "top_above_the_reactants_eV": {"rev-vdW-DF2": 1.75, "r²SCAN+rVV10": 1.83, "optB88-vdW": 1.82, "RPBE": 1.83, "range": "0.08 eV, 4% of their mean size (0.08 eV without RPBE)"}, "reaction_energy_eV": {"rev-vdW-DF2": 1.29, "r²SCAN+rVV10": 1.32, "optB88-vdW": 1.3, "RPBE": 1.31, "range": "0.03 eV, 2% of their mean size (0.03 eV without RPBE)", "signs": "agree"}, "rates": {"about": "By transition-state theory, at kT/h over the highest in free energy of the top and the two sides, with no tunnelling, diffusion or count of equivalent paths. Where two fragments meet, a constant is per site, and is to be multiplied by both coverages. The adsorbate's atoms vibrate harmonically on a rigid slab, with imaginary modes and those under 50 cm⁻¹ raised to that, which understates the entropy of what is loosely bound.", "°C": [200, 300, 400], "forward": {"rev-vdW-DF2_zero_point_change_to_the_top_eV": -0.13, "rev-vdW-DF2_prefactor_over_the_top_at_300_°C_per_s": "5.9e+12", "log10_rate_constant_per_s": {"rev-vdW-DF2": [-4.6, -1.5, 0.6], "r²SCAN+rVV10": [-5.4, -2.2, 0.1], "optB88-vdW": [-5.3, -2.1, 0.1], "RPBE": [-5.4, -2.2, 0.1], "range": [0.8, 0.7, 0.5], "range_without_RPBE": [0.8, 0.7, 0.5]}}, "backward": {"rev-vdW-DF2_zero_point_change_to_the_top_eV": -0.11, "rev-vdW-DF2_prefactor_over_the_top_at_300_°C_per_s": "4.1e+12", "log10_rate_constant_per_s": {"rev-vdW-DF2": [8.9, 9.5, 10.0], "r²SCAN+rVV10": [8.4, 9.2, 9.7], "optB88-vdW": [8.2, 9.0, 9.6], "RPBE": [8.2, 9.0, 9.5], "range": [0.7, 0.5, 0.5], "range_without_RPBE": [0.7, 0.5, 0.4]}}}, "in_rev-vdW-DF2": {"apart": {"cyclo[C(CCH)CHCHCHCHCH]*": "C to 3 Mo (×3); C to 1 Mo (×3); C to 2 Mo (×2)", "O*": "O to 3 Mo", "cyclo[C(CCH)CCHCHCHCH]*": "C to 3 Mo (×3); C to 1 Mo (×5)", "OH*": "O to 3 Mo"}, "along_the_path": {"before": {"eV_against_the_top_on_the_structures_mesh": -1.68, "parting_C5–H6_Å": 1.09, "forming_H6–O15_Å": 2.38, "bonded": "C to 3 Mo (×3); C to 1 Mo (×3); C to 2 Mo (×2); O to 3 Mo"}, "top": {"eV_against_the_top_on_the_structures_mesh": 0.0, "parting_C5–H6_Å": 1.64, "forming_H6–O15_Å": 1.16, "bonded": "C to 3 Mo (×3); C to 1 Mo (×4); H to 1 Mo; C to 2 Mo; O to 3 Mo"}, "after": {"eV_against_the_top_on_the_structures_mesh": -0.33, "parting_C5–H6_Å": 2.86, "forming_H6–O15_Å": 0.97, "bonded": "C to 3 Mo (×3); C to 1 Mo (×4); C to 2 Mo; O to 3 Mo"}}, "at_the_top": {"bonds_to_the_slab_Å": {"C1–Mo(s)": [2.21, 2.32, 2.33], "C3–Mo(s)": [2.12, 2.26, 2.3], "C4–Mo(s)": [2.14], "C5–Mo(s)": [2.39, 2.48, 2.5], "H6–Mo(s)": [2.06], "C7–Mo(s)": [2.19], "C9–Mo(s)": [2.53], "C11–Mo(s)": [2.3], "C13–Mo(s)": [2.62, 2.67], "O15–Mo(s)": [2.15, 2.15, 2.18]}, "own_bonds_Å": {"C1–C3": 1.42, "C3–C4": 1.48, "C4–C5": 1.49, "C5–C7": 1.46, "C7–C9": 1.46, "C9–C11": 1.46, "C4–C13": 1.46, "C11–C13": 1.42, "H6–O15": 1.16}, "bader_charge_e": -2.85, "bader_charges_e": {"C1": -0.53, "C3": -0.58, "C4": -0.12, "C5": -0.47, "C7": -0.18, "C9": -0.21, "C11": -0.17, "C13": -0.13, "O15": -1.13}, "work_function_eV": {"clean": 4.84, "with_it": 4.24}, "d_band_centre_of_the_bonded_atoms_when_clean_eV": -0.21, "largest_move_of_a_slab_atom_Å": 0.17, "wavenumbers_cm-1": "1148i 123 180 211 244 264 311 315 330 398 438 451 471 477 491 546 566 573 630 675 686 716 774 818 838 893 912 984 1004 1017 1078 1085 1149 1202 1270 1291 1336 1356 1390 1505 2961 2963 3019 3064 3067", "structure_Å": "C1 0.00 0.00 1.66; H2 -0.33 0.22 2.69; C3 1.11 -0.87 1.48; C4 2.11 -1.78 2.06; C5 1.94 -3.24 1.84; H6 0.32 -3.43 1.97; C7 3.08 -4.09 2.20; H8 2.91 -5.07 2.64; C9 4.42 -3.52 2.19; H10 5.24 -4.17 2.54; C11 4.60 -2.09 2.38; H12 5.49 -1.73 2.90; C13 3.46 -1.25 2.27; H14 3.54 -0.20 2.57; O15 -0.72 -3.29 1.47; Mo(s) -0.50 -1.64 0.10; Mo(s) -1.30 0.90 0.12; Mo(s) 1.40 0.91 0.04; Mo(s) 2.33 -1.66 -0.06; Mo(s) 0.64 -4.25 0.11; Mo(s) 3.30 -4.26 0.03; Mo(s) 5.02 -1.68 0.16; Mo(s) -2.15 -4.17 0.10"}}, "run_times": ["a search for a fragment's poses with the learned potential PET-MAD (78 atoms): 183 s on 16 vCPUs (AMD EPYC).", "a search for a step's saddles with the learned potential PET-MAD (79 atoms): 856 s on 16 vCPUs (AMD EPYC).", "rev-vdW-DF2 search for a saddle and its ends in our DFT code, with the learned potential PET-MAD choosing the steps (79 atoms): 734 s on 16 vCPUs (AMD EPYC).", "rev-vdW-DF2 relaxation of a slab in our DFT code (64 atoms): 29 s on 16 vCPUs (AMD EPYC).", "rev-vdW-DF2 single point on a slab in our DFT code, with a search for lower electronic states, 3 runs (64 to 79 atoms): 19 to 384 s each on 16 vCPUs (AMD EPYC).", "r²SCAN+rVV10 single point on a slab in our DFT code, with a search for lower electronic states, 2 runs (64 to 79 atoms): 123 to 249 s each on 16 vCPUs (AMD EPYC).", "optB88-vdW single point on a slab in our DFT code, with a search for lower electronic states, 2 runs (64 to 79 atoms): 37 to 65 s each on 16 vCPUs (AMD EPYC).", "RPBE single point on a slab in our DFT code, with a search for lower electronic states, 2 runs (64 to 79 atoms): 32 to 61 s each on 16 vCPUs (AMD EPYC).", "searches for saddles and their ends with a learned potential, and not DFT (79 atoms): 15 s on one shared H100.", "rev-vdW-DF2 force constants of an adsorbate by finite differences in our DFT code, 3 runs (79 atoms): 377 to 472 s each on 16 vCPUs (AMD EPYC)."]}